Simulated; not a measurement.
{"series": "On bare MgO(100), one Mg atom takes one tfac after another", "what_changes": "their number", "about": "These values are gathered from the members' own records, and the series may have further members that aren't given here. A pair of members is compared in the methods that have both. The methods disagree on it if two put it in opposite orders, each by more than any stated margin, and it's otherwise too close to tell if one is within that margin. Signs are counted likewise. A percentage is null where the mean size is within the margin. Agreement between methods doesn't show that they're right.", "quantities": [{"quantity": "the energy to take up the last ligand from its acid, in eV", "methods_and_checks": ["A model of a step in thermal atomic layer etching. Materials and reagents are varied systematically, so this pair needn't be a known or workable etch. Each value is the energy of its equation's right side less the left, so a large positive one is a very unfavourable step. What isn't in square brackets is a gas. Each gas is the one written molecule, though some would condense or form dimers, as those of Al and Ga do strongly. Plane-wave PAW DFT, with no zero-point terms. Learned potentials proposed the structures, r²SCAN+rVV10 converged them, and any other method is a single point on those. RPBE has no dispersion term, so can put a state that dispersion binds, as it does a large adsorbed molecule, far too high. This sort missed our check against whether acetylacetone etches oxide powders continuously, a little or not at all, which tests only an order. Over 9 cases, the energy of an atom's whole removal from one flat face in r²SCAN+rVV10 put 7 of 20 like pairs (35%) in the measured order, where the mark was 75% and chance gives 50%. So these energies alone don't tell which oxides an acid etches. No other acid was tested. Split afterwards, 4 of 6 pairs of one valence were right, but only 3 of the other 14. The likely reason is that these energies lack the entropy of the gas that is used up, and so favour a metal that takes more ligands. With two or more ligands on the atom, one search alone can miss a far lower form. "], "members": [{"member": "1", "note": "[surface] + Htfac → [Mg with 1 tfac, 1 H]. tfac is trifluoroacetylacetonate.", "r²SCAN+rVV10": -1.79, "HSE06-D3(BJ)": -1.82, "rev-vdW-DF2": -1.35, "RPBE": -0.05, "ωB97M-V": -1.81}, {"member": "2", "note": "[Mg with 1 tfac, 1 H] + Htfac → [Mg with 2 tfac, 2 H]. tfac is trifluoroacetylacetonate. By a learned potential, the surface with 2 tfac on its Mg atom and 2 H on its O atoms is metastable by about 0.6 eV. Its own record lists a doubt.", "r²SCAN+rVV10": -1.35, "HSE06-D3(BJ)": -1.37, "rev-vdW-DF2": -1.12, "RPBE": -0.29, "ωB97M-V": -1.39}], "agreement": {"margin": 0.03, "all methods but RPBE": {"on_each_member's_sign": {"agree": 2, "disagree": 0}, "on_each_pair's_order": {"agree": 1, "disagree": 0}}, "all methods": {"on_each_member's_sign": {"agree": 2, "disagree": 0}, "on_each_pair's_order": {"agree": 0, "disagree": 1}}, "HSE06-D3(BJ) against r²SCAN+rVV10": {"on_each_member's_sign": {"agree": 2, "disagree": 0}, "on_each_pair's_order": {"agree": 1, "disagree": 0}, "mean_difference": -0.025, "mean_absolute_difference_as_percent_of_the_mean_size": 1.6, "mean_absolute_difference_in_changes_between_members_as_percent_of_their_mean_size": 2.3}, "rev-vdW-DF2 against r²SCAN+rVV10": {"on_each_member's_sign": {"agree": 2, "disagree": 0}, "on_each_pair's_order": {"agree": 1, "disagree": 0}, "mean_difference": 0.335, "mean_absolute_difference_as_percent_of_the_mean_size": 21.3, "mean_absolute_difference_in_changes_between_members_as_percent_of_their_mean_size": 47.7}, "ωB97M-V against r²SCAN+rVV10": {"on_each_member's_sign": {"agree": 2, "disagree": 0}, "on_each_pair's_order": {"agree": 1, "disagree": 0}, "mean_difference": -0.03, "mean_absolute_difference_as_percent_of_the_mean_size": 1.9, "mean_absolute_difference_in_changes_between_members_as_percent_of_their_mean_size": 4.5}, "RPBE against r²SCAN+rVV10": {"on_each_member's_sign": {"agree": 2, "disagree": 0}, "on_each_pair's_order": {"agree": 0, "disagree": 1}, "mean_difference": 1.4, "mean_absolute_difference_as_percent_of_the_mean_size": 89.2, "mean_absolute_difference_in_changes_between_members_as_percent_of_their_mean_size": 154.5}}}]}